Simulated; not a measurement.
{"series": "recombinative desorption, as the cover of the other sites changes (reaction: F* + H* → HF(g); crystal: Si; face: (001)-2×1; at neighbouring atoms of two dimers in one row (Ge–F and Ge–H))", "what_changes": "the cover of the other sites", "about": "These values are gathered from the members' own records, and the series may have further members that aren't given here. A pair of members is compared in the methods that have both. The methods disagree on it if two put it in opposite orders, each by more than any stated margin, and it's otherwise too close to tell if one is within that margin. Signs are counted likewise. A percentage is null where the mean size is within the margin. Agreement between methods doesn't show that they're right.", "quantities": [{"quantity": "the barrier from the lowest earlier minimum on the surface to the saddle, in eV", "methods_and_checks": [{"for": ["H"], "about": "Plane-wave PAW DFT on slabs in the DFT code, with no zero-point terms. A learned potential proposed the structures, r²SCAN+rVV10 converged them, and any other method is a single point on those. This sort of step missed our check against measurements. Against 6 measured barriers to the desorption of H₂ from Si, Ge and diamond, and of HCl and HBr from Ge, with zero-point terms added and the lowest of our mechanisms for each, r²SCAN+rVV10 was off by 0.33 eV on average (15% of their mean size), and too high in 4. On the same structures the error was 0.34 eV (15%) in HSE06-D3(BJ), 0.43 eV (19%) in rev-vdW-DF2, 0.49 eV (21%) in RPBE. Of 8 differences over 0.3 eV between those cases, r²SCAN+rVV10 had the right sign in 8, and was off by 0.63 eV (39%) on average. Most of the references rest on desorption peaks with an assumed prefactor, and are uncertain by about 15%. The largest misses, on diamond, are each for one mechanism. RPBE has no dispersion term, so can put a state that dispersion binds, as it does a large adsorbed molecule, far too high. The methods' agreement is therefore also counted without it. A value “on a cluster” is a hybrid's on the slab, corrected to the named method on a cluster that is cut from it, and so isn't independent of that hybrid's."}, {"for": ["none"], "about": "Plane-wave PAW DFT on slabs in the DFT code, with no zero-point terms. A learned potential proposed the structures, r²SCAN+rVV10 converged them, and any other method is a single point on those. This sort of step missed our check against measurements. Against 6 measured barriers to the desorption of H₂ from Si, Ge and diamond, and of HCl and HBr from Ge, with zero-point terms added and the lowest of our mechanisms for each, r²SCAN+rVV10 was off by 0.33 eV on average (15% of their mean size), and too high in 4. On the same structures the error was 0.34 eV (15%) in HSE06-D3(BJ), 0.43 eV (19%) in rev-vdW-DF2, 0.49 eV (21%) in RPBE. Of 8 differences over 0.3 eV between those cases, r²SCAN+rVV10 had the right sign in 8, and was off by 0.63 eV (39%) on average. Most of the references rest on desorption peaks with an assumed prefactor, and are uncertain by about 15%. The largest misses, on diamond, are each for one mechanism. RPBE has no dispersion term, so can put a state that dispersion binds, as it does a large adsorbed molecule, far too high. The methods' agreement is therefore also counted without it."}], "members": [{"member": "H", "note": "Its own record lists a doubt.", "r²SCAN+rVV10": 1.87, "CCSD(T) on a cluster": 2.1, "HSE06-D3(BJ)": 1.92, "rev-vdW-DF2": 1.63, "RPBE": 1.71, "ωB97M-V on a cluster": 2.04}, {"member": "none", "note": "Its own record lists a doubt.", "r²SCAN+rVV10": 1.61, "HSE06-D3(BJ)": 1.63, "rev-vdW-DF2": 1.19, "RPBE": 1.29}], "agreement": {"margin": 0.03, "all methods but CCSD(T) on a cluster and RPBE and ωB97M-V on a cluster": {"on_each_member's_sign": {"agree": 2, "disagree": 0}, "on_each_pair's_order": {"agree": 1, "disagree": 0}}, "all methods": {"on_each_member's_sign": {"agree": 2, "disagree": 0}, "on_each_pair's_order": {"agree": 1, "disagree": 0}}, "HSE06-D3(BJ) against r²SCAN+rVV10": {"on_each_member's_sign": {"agree": 2, "disagree": 0}, "on_each_pair's_order": {"agree": 1, "disagree": 0}, "mean_difference": 0.035, "mean_absolute_difference_as_percent_of_the_mean_size": 2.0, "mean_absolute_difference_in_changes_between_members_as_percent_of_their_mean_size": 11.5}, "rev-vdW-DF2 against r²SCAN+rVV10": {"on_each_member's_sign": {"agree": 2, "disagree": 0}, "on_each_pair's_order": {"agree": 1, "disagree": 0}, "mean_difference": -0.33, "mean_absolute_difference_as_percent_of_the_mean_size": 19.0, "mean_absolute_difference_in_changes_between_members_as_percent_of_their_mean_size": 69.2}, "RPBE against r²SCAN+rVV10": {"on_each_member's_sign": {"agree": 2, "disagree": 0}, "on_each_pair's_order": {"agree": 1, "disagree": 0}, "mean_difference": -0.24, "mean_absolute_difference_as_percent_of_the_mean_size": 13.8, "mean_absolute_difference_in_changes_between_members_as_percent_of_their_mean_size": 61.5}}}, {"quantity": "the largest rise on the whole way from the reactants to the products, any desorption included, in eV", "methods_and_checks": [{"for": ["H"], "about": "Plane-wave PAW DFT on slabs in the DFT code, with no zero-point terms. A learned potential proposed the structures, r²SCAN+rVV10 converged them, and any other method is a single point on those. This sort of step missed our check against measurements. Against 6 measured barriers to the desorption of H₂ from Si, Ge and diamond, and of HCl and HBr from Ge, with zero-point terms added and the lowest of our mechanisms for each, r²SCAN+rVV10 was off by 0.33 eV on average (15% of their mean size), and too high in 4. On the same structures the error was 0.34 eV (15%) in HSE06-D3(BJ), 0.43 eV (19%) in rev-vdW-DF2, 0.49 eV (21%) in RPBE. Of 8 differences over 0.3 eV between those cases, r²SCAN+rVV10 had the right sign in 8, and was off by 0.63 eV (39%) on average. Most of the references rest on desorption peaks with an assumed prefactor, and are uncertain by about 15%. The largest misses, on diamond, are each for one mechanism. RPBE has no dispersion term, so can put a state that dispersion binds, as it does a large adsorbed molecule, far too high. The methods' agreement is therefore also counted without it. A value “on a cluster” is a hybrid's on the slab, corrected to the named method on a cluster that is cut from it, and so isn't independent of that hybrid's."}, {"for": ["none"], "about": "Plane-wave PAW DFT on slabs in the DFT code, with no zero-point terms. A learned potential proposed the structures, r²SCAN+rVV10 converged them, and any other method is a single point on those. This sort of step missed our check against measurements. Against 6 measured barriers to the desorption of H₂ from Si, Ge and diamond, and of HCl and HBr from Ge, with zero-point terms added and the lowest of our mechanisms for each, r²SCAN+rVV10 was off by 0.33 eV on average (15% of their mean size), and too high in 4. On the same structures the error was 0.34 eV (15%) in HSE06-D3(BJ), 0.43 eV (19%) in rev-vdW-DF2, 0.49 eV (21%) in RPBE. Of 8 differences over 0.3 eV between those cases, r²SCAN+rVV10 had the right sign in 8, and was off by 0.63 eV (39%) on average. Most of the references rest on desorption peaks with an assumed prefactor, and are uncertain by about 15%. The largest misses, on diamond, are each for one mechanism. RPBE has no dispersion term, so can put a state that dispersion binds, as it does a large adsorbed molecule, far too high. The methods' agreement is therefore also counted without it."}], "members": [{"member": "H", "note": "Its own record lists a doubt.", "r²SCAN+rVV10": 2.06, "HSE06-D3(BJ)": 1.94, "rev-vdW-DF2": 1.89, "RPBE": 1.71}, {"member": "none", "note": "Its own record lists a doubt.", "r²SCAN+rVV10": 1.61, "HSE06-D3(BJ)": 1.63, "rev-vdW-DF2": 1.19, "RPBE": 1.29}], "agreement": {"margin": 0.03, "all methods but RPBE": {"on_each_member's_sign": {"agree": 2, "disagree": 0}, "on_each_pair's_order": {"agree": 1, "disagree": 0}}, "all methods": {"on_each_member's_sign": {"agree": 2, "disagree": 0}, "on_each_pair's_order": {"agree": 1, "disagree": 0}}, "HSE06-D3(BJ) against r²SCAN+rVV10": {"on_each_member's_sign": {"agree": 2, "disagree": 0}, "on_each_pair's_order": {"agree": 1, "disagree": 0}, "mean_difference": -0.05, "mean_absolute_difference_as_percent_of_the_mean_size": 3.8, "mean_absolute_difference_in_changes_between_members_as_percent_of_their_mean_size": 31.1}, "rev-vdW-DF2 against r²SCAN+rVV10": {"on_each_member's_sign": {"agree": 2, "disagree": 0}, "on_each_pair's_order": {"agree": 1, "disagree": 0}, "mean_difference": -0.295, "mean_absolute_difference_as_percent_of_the_mean_size": 16.1, "mean_absolute_difference_in_changes_between_members_as_percent_of_their_mean_size": 55.6}, "RPBE against r²SCAN+rVV10": {"on_each_member's_sign": {"agree": 2, "disagree": 0}, "on_each_pair's_order": {"agree": 1, "disagree": 0}, "mean_difference": -0.335, "mean_absolute_difference_as_percent_of_the_mean_size": 18.3, "mean_absolute_difference_in_changes_between_members_as_percent_of_their_mean_size": 6.7}}}, {"quantity": "the reaction energy, in eV", "methods_and_checks": [{"for": ["H"], "about": "Plane-wave PAW DFT on slabs in the DFT code, with no zero-point terms. A learned potential proposed the structures, r²SCAN+rVV10 converged them, and any other method is a single point on those. This sort of step missed our check against measurements. Against 6 measured barriers to the desorption of H₂ from Si, Ge and diamond, and of HCl and HBr from Ge, with zero-point terms added and the lowest of our mechanisms for each, r²SCAN+rVV10 was off by 0.33 eV on average (15% of their mean size), and too high in 4. On the same structures the error was 0.34 eV (15%) in HSE06-D3(BJ), 0.43 eV (19%) in rev-vdW-DF2, 0.49 eV (21%) in RPBE. Of 8 differences over 0.3 eV between those cases, r²SCAN+rVV10 had the right sign in 8, and was off by 0.63 eV (39%) on average. Most of the references rest on desorption peaks with an assumed prefactor, and are uncertain by about 15%. The largest misses, on diamond, are each for one mechanism. RPBE has no dispersion term, so can put a state that dispersion binds, as it does a large adsorbed molecule, far too high. The methods' agreement is therefore also counted without it. A value “on a cluster” is a hybrid's on the slab, corrected to the named method on a cluster that is cut from it, and so isn't independent of that hybrid's."}, {"for": ["none"], "about": "Plane-wave PAW DFT on slabs in the DFT code, with no zero-point terms. A learned potential proposed the structures, r²SCAN+rVV10 converged them, and any other method is a single point on those. This sort of step missed our check against measurements. Against 6 measured barriers to the desorption of H₂ from Si, Ge and diamond, and of HCl and HBr from Ge, with zero-point terms added and the lowest of our mechanisms for each, r²SCAN+rVV10 was off by 0.33 eV on average (15% of their mean size), and too high in 4. On the same structures the error was 0.34 eV (15%) in HSE06-D3(BJ), 0.43 eV (19%) in rev-vdW-DF2, 0.49 eV (21%) in RPBE. Of 8 differences over 0.3 eV between those cases, r²SCAN+rVV10 had the right sign in 8, and was off by 0.63 eV (39%) on average. Most of the references rest on desorption peaks with an assumed prefactor, and are uncertain by about 15%. The largest misses, on diamond, are each for one mechanism. RPBE has no dispersion term, so can put a state that dispersion binds, as it does a large adsorbed molecule, far too high. The methods' agreement is therefore also counted without it."}], "members": [{"member": "H", "note": "Its own record lists a doubt.", "r²SCAN+rVV10": 2.06, "HSE06-D3(BJ)": 1.94, "rev-vdW-DF2": 1.89, "RPBE": 1.67}, {"member": "none", "note": "Its own record lists a doubt.", "r²SCAN+rVV10": 1.54, "HSE06-D3(BJ)": 1.3, "rev-vdW-DF2": 1.02, "RPBE": 0.79}], "agreement": {"margin": 0.03, "all methods but RPBE": {"on_each_member's_sign": {"agree": 2, "disagree": 0}, "on_each_pair's_order": {"agree": 1, "disagree": 0}}, "all methods": {"on_each_member's_sign": {"agree": 2, "disagree": 0}, "on_each_pair's_order": {"agree": 1, "disagree": 0}}, "HSE06-D3(BJ) against r²SCAN+rVV10": {"on_each_member's_sign": {"agree": 2, "disagree": 0}, "on_each_pair's_order": {"agree": 1, "disagree": 0}, "mean_difference": -0.18, "mean_absolute_difference_as_percent_of_the_mean_size": 10.0, "mean_absolute_difference_in_changes_between_members_as_percent_of_their_mean_size": 23.1}, "rev-vdW-DF2 against r²SCAN+rVV10": {"on_each_member's_sign": {"agree": 2, "disagree": 0}, "on_each_pair's_order": {"agree": 1, "disagree": 0}, "mean_difference": -0.345, "mean_absolute_difference_as_percent_of_the_mean_size": 19.2, "mean_absolute_difference_in_changes_between_members_as_percent_of_their_mean_size": 67.3}, "RPBE against r²SCAN+rVV10": {"on_each_member's_sign": {"agree": 2, "disagree": 0}, "on_each_pair's_order": {"agree": 1, "disagree": 0}, "mean_difference": -0.57, "mean_absolute_difference_as_percent_of_the_mean_size": 31.7, "mean_absolute_difference_in_changes_between_members_as_percent_of_their_mean_size": 69.2}}}]}